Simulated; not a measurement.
{"formula": "ZnSnSbP", "space_group": "Cc", "property": "Bader charges", "method": {"name": "r²SCAN+rVV10, with Bader's analysis of the density", "program": "our DFT code", "known_error": "In our tests on over 100 crystals, our DFT code's and VASP's mean charges of an element differed by 0.01 e in the median, and by about 0.3 e at most, in perchlorates, where our DFT code's match a calculation with all the electrons."}, "notes": ["A Bader charge is not an oxidation state: in a salt it's usually smaller, and in an alloy it also counts how the atoms share the space.", "Our own script averages the atoms' charges, and gives any maximum of the density on a bond between two like atoms of a non-metal or metalloid to those atoms.", "The values leave out spin–orbit coupling.", "The remaining notes are on the crystal's structure and ground state.", "Without spin–orbit coupling, a narrow gap in r²SCAN+rVV10 of a compound of Sb, Te, Hg or Tl can be too wide as well as too narrow."], "structure": {"cell": {"a": 8.429, "b": 8.43, "c": 7.268, "beta": 125.34}, "sites": [["Zn", "4a", 0, 0.1494, 0], ["Sn", "4a", 0.0377, 0.3885, 0.5006], ["Sb", "4a", 0.1315, 0.1097, 0.7513], ["P", "4a", 0.1564, 0.3652, 0.2498]], "relaxed_in": "r²SCAN+rVV10", "starting_structure": "a calculated one from the Open Quantum Materials Database"}, "values": {"mean_charges_e": {"Zn": 0.5, "Sn": 0.68, "Sb": -0.36, "P": -0.83}, "mean_basin_volumes_Å3": {"Zn": 16.5, "Sn": 25.7, "Sb": 35.7, "P": 27.3}}, "ground_state": {"method": "r²SCAN+rVV10", "program": "our DFT code", "energy_above_hull_meV_per_atom": 24, "magnetic_order": "none"}, "run_times": {"this_property": ["Our DFT code, r²SCAN+rVV10 single point with Bader charges (8 atoms, 200 k-points): 37 s on 4 vCPUs (AMD EPYC)."]}}